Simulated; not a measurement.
{"formula": "MnCo3Al2", "space_group": "P-3m1", "property": "surface energy and work function", "of": {"face": "(0 0 0 1)", "terminations": ["half a plane of Co, with Al at 0.81 Å, Co at 1.62 Å and Al at 2.49 Å beneath it as cut", "half a plane of Co, with Al at 0.87 Å, Co at 1.62 Å and Mn at 2.50 Å beneath it as cut"]}, "method": {"name": "r²SCAN on a slab", "program": "dft", "known_error": "In our r²SCAN tests on four faces of Fe and Ni, work functions were 0.25 to 1.0 eV too low, and Fe's mean surface energy matched measurement; other magnets' are untested."}, "notes": ["The slab was started in the crystal's magnetic order, and no other was tried at the face.", "The surface stress is rough: in our test on one face of a metal, it went from 0.8 to 1.9 N/m with the mesh and the thickness.", "The moments are sizes, for each element's outermost atoms, however deep those lie. Each is within a sphere whose radius is about 0.4 of its atom's shortest bond, so a change in that bond at the face changes the value by that alone.", "The cut leaves half of one plane on each side, and a face that ends in a whole plane can have very different values.", "The cut breaks 39.5 Co–Al (2.43 to 2.49 Å), 21.6 Al–Al (2.86 Å), 21.6 Co–Co (2.82 to 2.83 Å) and 3.6 Mn–Co (2.50 Å) bonds per nm², for the two new faces together.", "The slab's two sides differ, so its energy and stress are their means, and any pair of numbers is in the order of the terminations.", "The slab is bare and stoichiometric. A learned potential (PET-OMat) chose its cut and starting positions, from which r²SCAN relaxed it, with its middle held. A reconstruction may have been missed, and no other thickness was tried.", "The remaining notes are on the crystal's structure and ground state.", "r²SCAN puts the magnetic metals Cr, Fe and Co too low in energy beside many of their compounds, so one that has been made can seem unstable, most of all where that element is among its competing phases.", "r²SCAN can give a metal moments that are too large, or that the real one lacks, and can choose the wrong order."], "values": {"mean_surface_energy_J_per_m2": 2.52, "work_function_eV": [4.47, 4.3], "mean_tensile_surface_stress_averaged_over_directions_N_per_m": 1.4, "outer_atoms_move_out_from_slab_middle_A": [{"Co": -0.22}, {"Co": -0.26}], "moment_within_spheres_of_topmost_atoms_μB": [{"Co": 1.82, "Mn": 3.03}, {"Co": 1.83, "Mn": 3.01}], "their_moment_within_spheres_in_the_crystal_μB": [{"Co": 0.34, "Mn": 3.07}, {"Co": 0.34, "Mn": 3.07}]}, "structure": {"cell": {"a": 4.008, "c": 9.849}, "sites": [["Mn", "2d", "1/3", "2/3", 0.1644], ["Co", "2c", 0, 0, 0.2531], ["Co", "2d", "1/3", "2/3", 0.4178], ["Co", "2d", "1/3", "2/3", 0.9161], ["Al", "1a", 0, 0, 0], ["Al", "1b", 0, 0, 0.5], ["Al", "2d", "1/3", "2/3", 0.6702]], "relaxed_in": "r²SCAN", "starting_structure": "a guess, made by putting other elements into another crystal's structure, and relaxing or resizing it with learned potentials", "slab": {"atoms": 48, "thickness_A": 19.7, "surface_cell": {"a": 4.01, "b": 6.94, "gamma": 90.0}}}, "ground_state": {"method": "r²SCAN", "program": "dft", "energy_above_hull_meV_per_atom": 6, "magnetic_order": "antiferromagnetic"}, "notes_on_the_results": {"notes": ["Another cut of this face gives 2.74 J/m², as the mean of its two sides."]}, "run_times": {"this_property": ["The learned potential PET-OMat, first guess at the structure, which DFT may not use (24 atoms): 8 s on 4 vCPUs (AMD EPYC).", "The learned potential PET-OMat, screening and relaxations of candidate slabs, 3 runs (at most 96 atoms): from 47 s (1 face) to 2.1 min (6 faces) on 16 vCPUs (AMD EPYC), summing to 4.0 min.", "r²SCAN relaxation in a fixed cell, 6 runs (spin-polarised, cell with vacuum): from 65 s (24 atoms, 81 k-points, 7 steps) to 25 min (96 atoms, 18 k-points, 7 steps) on 16 vCPUs, summing to 59 min.", "r²SCAN single point, 10 runs (spin-polarised): from 50 s (24 atoms, 784 k-points) to 21 min (96 atoms, 42 k-points, cell with vacuum) on 16 vCPUs (Intel Xeon), summing to 73 min.", "Together these used 36 vCPU-hours.", "These runs were for 6 cuts of its faces together."]}}